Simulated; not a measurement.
{"formula": "CaV5O7", "space_group": "P2_1/c", "property": "magnetic ground state among collinear orders", "method": {"name": "r²SCAN+U (U = 1 eV on V)", "program": "dft", "known_error": "On oxides and halides with a U in our tests, it told rightly whether a magnet has a net moment or is an antiferromagnet in 158 of 184, missed measured ordered moments by 0.3 μB on average, and gave an order to 10 of 11 that really have none. Its competing phases and elements may have used one too. Put on one zero, their energies agreed within 0.13 meV per atom in nine of ten, but about one magnetic run in fifty ended in another state."}, "notes": ["The moments are spins alone, and a site's is that within a sphere whose radius is about 0.4 of its atom's shortest bond.", "A label such as V5 counts that element's sites, in the structure's order.", "In our tests on oxides, the gap in r²SCAN with a U missed measured ones by 0.5 eV on average, and was about as often too wide as too narrow.", "With a U, an order of the d orbitals can distort a crystal far more than it really does."], "caution": "Some of these results are doubtful; see the notes after them.", "structure": {"cell": {"a": 5.256, "b": 17.794, "c": 6.066, "beta": 107.5}, "sites": [["Ca", "4e", 0.0778, 0.2497, 0.14], ["V", "4e", 0.041, 0.0739, 0.3832], ["V", "4e", 0.047, 0.0735, 0.8862], ["V", "4e", 0.4179, 0.6484, 0.4828], ["V", "4e", 0.4233, 0.6526, 0.9841], ["V", "4e", 0.4991, 0.001, 0.7495], ["O", "4e", 0.1591, 0.6725, 0.1683], ["O", "4e", 0.16, 0.6711, 0.6745], ["O", "4e", 0.2337, 0.5373, 0.4342], ["O", "4e", 0.2338, 0.5378, 0.934], ["O", "4e", 0.32, 0.109, 0.7029], ["O", "4e", 0.3244, 0.1081, 0.2105], ["O", "4e", 0.4237, 0.2499, 0.9817]], "relaxed_in": "r²SCAN+U (U = 1 eV on V)", "starting_structure": "a calculated one from the Materials Project"}, "values": {"magnetic_order": "antiferromagnetic", "kind_of_order_is_decided_in_this_method": true, "net_moment_μB_per_formula_unit": 0.0, "site_moments_μB": {"V5": [2.07, -2.07], "V2": [2.03, -2.03], "V1": [1.99, -1.99], "V4": [1.49, -1.49], "V3": [1.68, -1.68], "O3": [0.04, -0.04]}, "list_of_orders": [{"order": "spins opposed in none of the V–V pairs at 3.00 Å, all at 3.03 Å, all at 4.26 Å, none at 4.29 Å, half at 4.60 Å, all at 4.63 Å and half at 5.50 Å", "energy_meV_per_magnetic_atom": -125}, {"order": "spins opposed in none of the V–V pairs at 3.00 Å, 7/8 at 3.03 Å, all at 4.26 Å, 1/3 at 4.29 Å, half at 4.60 Å, all at 4.63 Å and 2/3 at 5.50 Å", "energy_meV_per_magnetic_atom": -124}, {"order": "the ground state's order (spins opposed in all of the V–V pairs at 3.00 Å, all at 3.03 Å, none at 4.26 Å, none at 4.29 Å, none at 4.60 Å, all at 4.63 Å and all at 5.50 Å)", "energy_meV_per_magnetic_atom": -123}, {"order": "spins opposed in all of the V–V pairs at 3.00 Å, 3/8 at 3.03 Å, all at 4.26 Å, all at 4.29 Å, all at 4.60 Å, none at 4.63 Å and 2/3 at 5.50 Å", "energy_meV_per_magnetic_atom": -120}, {"order": "parallel spins", "energy_meV_per_magnetic_atom": 0}]}, "ground_state": {"method": "r²SCAN+U", "program": "dft", "energy_above_hull_meV_per_atom": 17}, "notes_on_the_results": {"notes": ["By their coarse meshes of k-points, the list's energies can be several meV off.", "The crystal's structure is within 0.1 Å of space group P2_1/m.", "The crystal's relaxation began in space group Cm with 26 atoms in the primitive cell, and didn't keep that symmetry.", "Spins are opposed in all of the V2–V3 pairs at 2.99 Å and in all of the V1–V2 pairs at 3.02 Å. The pairs that O bridges at over 140° are V–O–V at 4.23 to 4.46 Å (174 to 180°), all parallel.", "This is the lowest state found from 54 collinear starts. The list's distances and energies, per V, are from rougher runs with fewer k-points, on the structure relaxed from parallel spins. With the two compared states relaxed and with the full k-points, this state lies 161 meV per V below parallel spins. The order that is lowest in the list ends 7.5 meV per V above this one. The list leaves out further states, from −119 up.", "The electrons with a U may settle in several states, and this is the lowest that a search found in this cell. The orbitals with a U have less symmetry than the starting structure, and the atoms were free to follow."]}}